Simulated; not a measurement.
{"formula": "LiZnN", "space_group": "F-43m", "property": "the gap in a hybrid whose exact exchange follows the crystal's screening at every distance", "method": {"name": "a range-separated dielectric-dependent hybrid, starting from the crystal as relaxed in r²SCAN", "program": "dft", "run_in": "DD-RSH-CAM with spin–orbit coupling", "in_general": "DD-RSH-CAM (Chen et al., 2018, Phys. Rev. Materials 2, 073803) has full exact exchange at short range, and at long range a share 1/ε∞, by r²SCAN. Elements beyond Ni bring spin–orbit coupling, except beside some lanthanides. Zero-point motion is omitted. On 37 semiconductors without O or Cu, at measured cells, its mean error was 0.16 eV, and plain HSE06's 0.22. Many oxides' gaps are 0.5 to 1 eV too wide. The DFT code gives the permittivity, the screening and the levels. Our own scripts fit the range, and find the band edges, taking levels between the k-mesh's points from a like hybrid of shorter range."}, "notes": ["The DFT code calculated the crystal as relaxed in r²SCAN, with no atom moved, and made its orbitals self-consistent in the dielectric-dependent hybrid DD-RSH-CAM. Here its share of exact exchange falls from 100% at short range to 15.5% at long range, and the rest is PBE's. The share is half way down when two electrons are 0.35 Å apart.", "The share at long range is the inverse of the electronic permittivity, which by perturbation theory in r²SCAN is 6.44."], "structure": {"cell": {"a": 4.863}, "sites": [["Li", "4a", 0, 0, 0], ["Zn", "4b", 0.5, 0.5, 0.5], ["N", "4c", 0.25, 0.25, 0.25]], "relaxed_in": "r²SCAN", "starting_structure": "a measured one from the Crystallography Open Database"}, "values": {"band_gap_by_DD-RSH-CAM_in_eV": 2.26, "excess_of_the_least_direct_gap_over_the_band_gap_by_DD-RSH-CAM_in_eV": 0, "electronic_permittivity_by_r²SCAN": 6.44, "inverse_range_of_the_screening_in_Å⁻¹": 1.37}, "notes_on_the_results": {"notes": ["The inverse range, μ = 1.37 Å⁻¹, is fitted to the screening, as calculated at 112 wavevectors in the random-phase approximation on r²SCAN's bands.", "Band gap in DD-RSH-CAM, with spin–orbit coupling: 2.26 eV, direct, at Γ. Without the coupling the band gap is the same."]}, "run_times": {"this_calculation": ["r²SCAN DFPT permittivity and Born charges with their ground state (3 atoms, 9×9×9 k-mesh, 14×14×14 k-mesh for the density and further k-points of its own for the field's response): 11 s on 4 vCPUs (AMD EPYC).", "RPA@r²SCAN dielectric matrix at one q-point with its ground state (3 atoms, 16 k-points, 258 empty bands, 150 eV screening cutoff): 2 s on 4 vCPUs (AMD EPYC).", "DD-RSH-CAM single point (3 atoms, 8×8×8 k-mesh): 8 s on 16 vCPUs (Intel Xeon).", "r²SCAN+SOC single point with band energies (3 atoms, 6×6×6 k-mesh, with a search for the band edges over many further k-points): 3 s on 4 vCPUs (AMD EPYC).", "DD-RSH-CAM+SOC single point (3 atoms, 8×8×8 k-mesh): 16 s on 16 vCPUs (AMD EPYC).", "Together these used 7.5 vCPU-minutes."]}}